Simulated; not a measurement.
{"formula": "Ti2Pd", "space_group": "I4/mmm", "property": "core-level shift in X-ray photoemission", "of": {"line": "Ti 2p", "reference": "titanium, in space group 194"}, "method": {"name": "r²SCAN without spin–orbit coupling, with a core electron lifted to the Fermi level on one atom in a supercell of 27 atoms, and the valence electrons relaxed (ΔSCF). Our own script subtracts the reference crystal's result", "program": "VASP 6.6.1", "known_error": "In our tests on 43 lines of metals it missed the measured shifts by 0.3 eV on average, and Pd's and Pt's in intermetallics were about 0.6 too high."}, "notes": ["A positive shift is a higher binding energy than the reference's. The initial-state part is from the level's depth in the ground state, and the screening part is positive where the hole is screened less well than in the reference. Satellites, vibrations and surfaces are left out.", "The level's depth is from the crystal's own cell, and the screening part from two runs of the supercell with the same settings, with the hole and without. There the hole's atom is a species of its own, and the others may have softer PAW files.", "The reference was calculated at its measured structure."], "values": {"binding_energy_from_the_fermi_level_eV": 453.94, "binding_energy_shift_eV": 0.14, "initial_state_part_eV": 0.13, "screening_part_eV": 0.01, "counted_from": "the Fermi level", "reference_counted_from": "the Fermi level"}, "structure": {"cell": {"a": 3.102, "c": 9.933}, "sites": [["Ti", "4e", 0, 0, 0.3359], ["Pd", "2a", 0, 0, 0]], "relaxed_in": "r²SCAN", "starting_structure": "a measured one from the Crystallography Open Database"}, "ground_state": {"method": "r²SCAN", "program": "our DFT code", "energy_above_hull_meV_per_atom": 0, "magnetic_order": "none"}, "run_times": {"this_property": ["VASP, r²SCAN ground state with its core levels, 2 runs: 37 s (2 atoms, 6,776 k-points) and 49 s (3 atoms, 4,608 k-points) on 16 vCPUs (AMD EPYC).", "VASP, r²SCAN ΔSCF core-level binding energy from a ground state and a core-hole run, 2 runs (4×4×4 k-mesh): 7.5 min (27 atoms) and 8.3 min (36 atoms) on 16 vCPUs (AMD EPYC).", "Together these used 4.6 vCPU-hours.", "Its runs, timed or not, include those on its reference."]}}